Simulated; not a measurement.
{"formula": "PuGeI6", "space_group": "C2/m", "property": "relaxed structure and formation energy", "method": {"name": "r²SCAN+rVV10", "program": "dft", "known_error": "On compounds of Pa to Cm in our tests, with or without rVV10, it missed over 50 measured formation enthalpies by 0.07 to 0.08 eV per atom and 147 volumes by 2.2% on average."}, "notes": ["A learned potential took the relaxation's first steps, and DFT finished it. No distortion of lower symmetry was looked for, except any that an order of spins or orbitals brings, so the crystal may be unstable against one.", "The values with spin–orbit coupling rest on a further run, with no atom moved and the spins started along c. All the others leave it out. With Pa to Cm we haven't tested the coupling's effect on the formation energy against measurement, and it can differ much between functionals and between programs.", "The hull is built from a list of measured and predicted phases of these elements, in the same method. Most of those were relaxed by a learned potential and then loosely by DFT, which in a few left the potential's cell as it was.", "In our tests the cohesive energies of Th to Cm missed by up to 1 eV per atom.", "The density takes Pu's mass number as 244.", "A label such as I1 counts that element's sites, in the structure's order.", "Our list of phases has no other structure of this formula, so none was compared.", "A partly filled 5f shell has several states in r²SCAN, and a calculation can end in one that is up to 0.1 eV per atom above the lowest, with another gap and another ranking of the magnetic orders.", "The moments on plutonium are the spins alone, without the orbital moment, which opposes the spin and is usually as large or larger. The real moments on plutonium, and their order, may be quite different, or they may vanish. With five 5f electrons plutonium's real moment is about 1 μB at most, and with six it is zero, so a larger spin here doesn't mean a larger real moment.", "Plutonium has no stable isotope, so this crystal is radioactive.", "Its gap is called direct or indirect in the zone of the magnetic cell, which is twice as large as the crystal's primitive cell and folds its bands. r²SCAN puts the filled 5f levels of plutonium too high and the empty ones too low, so the real gap may be much wider than r²SCAN's, as it was by 1.5 to 2 eV in our tests of three dioxides.", "r²SCAN+rVV10 can choose the wrong magnetic order, or give one to a crystal that really has none."], "caution": "Some of these results are doubtful; see the notes after them.", "structure": {"cell": {"a": 7.323, "b": 12.657, "c": 7.317, "beta": 108.71}, "sites": [["Pu", "2a", 0, 0, 0], ["Ge", "2d", 0, 0.5, 0.5], ["I", "4i", 0.2507, 0, 0.751], ["I", "8j", 0.2479, 0.3343, 0.7477]], "relaxed_in": "r²SCAN+rVV10", "before_relaxation": {"source": "a calculated one from the Alexandria database", "space_group": "C2/m", "cell": {"a": 7.445, "b": 13.999, "c": 7.441, "beta": 107.68}, "sites": [["Pu", "2a", 0, 0, 0], ["Ge", "2d", 0, 0.5, 0.5], ["I", "4i", 0.2493, 0, 0.7524], ["I", "8j", 0.2479, 0.3529, 0.7476]]}}, "values": {"formation_energy_eV_per_atom": -0.766, "energy_above_hull_meV_per_atom": 92, "cohesive_energy_eV_per_atom": 2.83, "band_gap_eV": 0.24, "gap_is_direct": false, "least_direct_gap_eV": 0.33, "density_g_per_cm3": 5.57, "volume_Å3_per_atom": 40.15, "magnetic_order": "antiferromagnetic", "kind_of_order_is_decided_in_this_method": false, "net_moment_μB_per_formula_unit": 0.0, "formation_energy_with_spin_orbit_eV_per_atom": -0.767, "band_gap_with_spin_orbit_eV": 0.23, "dimensions_of_bonding": 2, "is_polar": false, "nearest_neighbours_Å": {"Pu–I": 2.97, "Ge–I": 2.98}, "neighbours": {"Pu": "6 I (2 at 2.97 and 4 at 3.01 Å) [PuI₆ octahedron]", "Ge": "6 I at 2.98 Å [GeI₆ octahedron]", "I1": "1 Pu at 2.97 Å and 1 Ge at 2.98 Å", "I2": "1 Ge at 2.98 Å and 1 Pu at 3.01 Å"}, "lowest_mixture_of_other_formulas": [{"formula": "PuI3", "space_group": "Cmcm", "share_of_atoms": 0.5, "formation_energy_eV_per_atom": -1.414, "structure_is_from": "the Materials Project"}, {"formula": "GeI4", "space_group": "Pa-3", "share_of_atoms": 0.312, "formation_energy_eV_per_atom": -0.298, "structure_is_from": "the Materials Project"}, {"formula": "GeI2", "space_group": "R-3m", "share_of_atoms": 0.188, "formation_energy_eV_per_atom": -0.307, "structure_is_from": "the Materials Project"}], "energy_above_that_mixture_meV_per_atom": 92}, "notes_on_the_results": {"notes": ["Through its 6 I, Pu shares edges with 2 Ge, and corners with 2 Ge. Through its 6 I, Ge shares edges with 2 Pu, and corners with 2 Pu.", "The strongest bonds, judged by their lengths, form layers, and the shortest contact between those is I–I at 4.21 Å.", "The formation energy is relative to distorted δ-Pu (not its usual form, antiferromagnetic in r²SCAN+rVV10, unlike the real metal), diamond Ge and solid I₂.", "The magnetic order is undecided, since the lowest states are too close to rank with confidence.", "The gap depends on the order: in r²SCAN+rVV10 and on the same k-points, another state, with a net moment of 4.0 μB per formula unit, has a gap that is 0.05 eV narrower.", "Spin–orbit coupling changes the gap by at most a third, and on average narrows the direct gaps by under a third of the least one, so the bands are taken not to be inverted by it. Its band edges weren't searched for again with spin–orbit coupling, so its gap with that may be too wide."]}, "run_times": {"relaxation_and_ground_state": ["The learned potential PET-OMat, first guess at the structure, which DFT may not use (8 atoms): 8 s on 4 vCPUs (AMD EPYC).", "r²SCAN+rVV10 single point, 5 runs (8 atoms, spin-polarised): from 28 s (36 k-points, light settings) to 2.9 min (3×3×3 k-mesh) on 4 vCPUs (AMD EPYC), summing to 6.5 min.", "r²SCAN+rVV10 single point, 10 runs (spin-polarised): from 27 s (16 atoms, 20 k-points, light settings) to 3.6 min (8 atoms, 192 k-points) on 16 vCPUs, summing to 17 min.", "r²SCAN+rVV10 relaxation, 5 runs (spin-polarised): from 81 s (8 atoms, 63 k-points, 2 steps) to 9.8 min (8 atoms, 48 k-points, 11 steps) on 16 vCPUs (Intel Xeon), summing to 23 min.", "r²SCAN+rVV10 single point with band energies, 5 runs (16 atoms, spin-polarised): from 65 s (75 k-points, bands at 27 k-points) to 2.7 min (75 k-points, bands at 44 k-points) on 16 vCPUs, summing to 8.4 min.", "r²SCAN+rVV10+SOC single point with band energies (16 atoms, 24 k-points, bands at 12 k-points): 18 min on 16 vCPUs (Intel Xeon).", "Together these used 18 vCPU-hours."]}}